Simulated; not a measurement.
{"formula": "Nd2Tl", "space_group": "P6_3/mmc", "property": "Bader charges", "method": {"name": "r²SCAN, with Bader's analysis of the density", "program": "our DFT code", "known_error": "In our tests on ten compounds of lanthanides with 4f in the core, our DFT code's charge on the lanthanide was 0.03 to 0.08 e higher than VASP's, and no other element's differed by more."}, "notes": ["Sites are numbered by element in the order of the structure's list, and are given only where an element's atoms differ by 0.05 e or more.", "A Bader charge is not an oxidation state: in a salt it's usually smaller, and in an alloy it also counts how the atoms share the space.", "Our own script averages the atoms' charges, and gives any maximum of the density on a bond between two like atoms of a non-metal or metalloid to those atoms.", "Electrons between the atoms, as in an electride, count as an atom's unless the density has a maximum there.", "The values leave out spin–orbit coupling.", "The remaining notes are on the crystal's structure and ground state.", "Nd is calculated as trivalent, with its 4f electrons held in the core, so their moment and levels are left out. Its PAW file is pslibrary's, regenerated with an added f projector that was set by agreement with VASP.", "The ground state's values with spin–orbit coupling are our DFT code's without it, plus the changes that VASP finds in r²SCAN, since our DFT code can't add it with our PAW files that hold 4f electrons in the core.", "r²SCAN can give a metal moments that are too large, or that the real one lacks, and can choose the wrong order."], "structure": {"cell": {"a": 5.562, "c": 6.947}, "sites": [["Nd", "2a", 0, 0, 0], ["Nd", "2c", "1/3", "2/3", 0.25], ["Tl", "2d", "1/3", "2/3", 0.75]], "relaxed_in": "r²SCAN", "starting_structure": "a measured one from the Crystallography Open Database"}, "values": {"mean_charges_e": {"Nd": 0.96, "Tl": -1.91}, "charges_of_unlike_sites_e": {"Nd1": 0.82, "Nd2": 1.09}, "mean_basin_volumes_Å3": {"Nd": 26.1, "Tl": 40.8}}, "ground_state": {"method": "r²SCAN", "program": "our DFT code", "energy_above_hull_meV_per_atom": 9, "magnetic_order_without_4f_moments": "ferromagnetic"}, "run_times": {"this_property": ["Our DFT code, r²SCAN single point with Bader charges (6 atoms, 700 k-points, spin-polarised): 44 s on 4 vCPUs (AMD EPYC)."]}}